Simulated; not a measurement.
{"formula": "Ir2VSi", "space_group": "P4/mmm", "property": "electric field gradients and quadrupole couplings", "method": {"name": "r²SCAN", "program": "dft", "known_error": "These runs use the DFT code's usual PAW data, as the ground state did."}, "notes": ["The gradients are for atoms at rest. Vzz is the tensor's principal value of largest size. A coupling is the size of eQVzz/h, for the isotope's tabulated quadrupole moment Q (Stone, IAEA, INDC(NDS)-0833, 2021).", "Spin–orbit coupling is left out, which can move the gradients at and beside Ir. In our tests it moved some heavy elements' by next to nothing, and Bi's in Bi₂Se₃ by over half.", "The gradients are those of the magnetic state, whose order, uneven filling of the orbitals or slight distortion can give a site a gradient or an asymmetry that the structure's symmetry forbids. Where it makes a site's atoms differ, the largest is given. An NQR line leaves out the hyperfine field of that order, which would split it.", "The remaining notes are on the crystal's structure and ground state.", "r²SCAN can give a metal moments that are too large, or that the real one lacks, and can choose the wrong order."], "caution": "Some of these results are doubtful; see the notes after them.", "values": {"sites": {"Ir": {"Vzz_1e21_V_per_m2": -2.34, "asymmetry": 0.82, "Vzz_axis": "at right angles to c", "isotope": "191Ir", "quadrupole_coupling_size_MHz": 46.2, "highest_NQR_line_MHz": 25.6}, "V": {"Vzz_1e21_V_per_m2": 3.62, "asymmetry": 0.25, "isotope": "51V", "quadrupole_coupling_size_MHz": 4.55, "highest_NQR_line_MHz": 0.969}, "Si": {"Vzz_1e21_V_per_m2": -1.26, "asymmetry": 0.13}}}, "structure": {"cell": {"a": 2.814, "c": 6.806}, "sites": [["Ir", "2g", 0, 0, 0.2823], ["V", "1c", 0.5, 0.5, 0], ["Si", "1d", 0.5, 0.5, 0.5]], "relaxed_in": "r²SCAN", "starting_structure": "a calculated one from the Alexandria database"}, "ground_state": {"method": "r²SCAN", "program": "dft", "energy_above_hull_meV_per_atom": 74, "magnetic_order": "antiferromagnetic"}, "notes_on_the_results": {"notes": ["At Ir, a coarser mesh of k-points changes the gradient by 6%.", "By Löwdin's projections in the DFT code, Ir's d orbitals hold 8.08 electrons, and dxy + dx²−y² − (dxz + dyz)/2 − dz² is +0.03, with z along the axis of Vzz. These counts move charge from anions to cations, so they compare only between sites with like neighbours, and to about 0.03 electron. A positive imbalance makes Vzz more positive, but uneven p orbitals, which aren't counted, often outweigh it.", "The gradient at Ir is less sure than the known error says.", "At V and Si, a coarser mesh of k-points may change the gradient by up to a quarter, or by 0.04 × 10²¹ V/m² where it is small.", "Where the asymmetry is near 1, Vzz's sign and axis say little.", "The remaining notes are on the crystal's structure and ground state.", "In its magnetic order, a distortion strains the crystal by up to 0.2%, which is averaged out in the structure that is given."]}, "run_times": {"this_property": ["r²SCAN single point with electric field gradients (8 atoms, 3,672 k-points, spin-polarised): 1.9 min on 16 vCPUs (Intel Xeon).", "r²SCAN single point with electric field gradients on a coarser k-mesh as a check (8 atoms, 1,650 k-points, spin-polarised): 4.3 min on 4 vCPUs (Intel Xeon).", "r²SCAN single point (8 atoms, 840 k-points, spin-polarised): 35 s on 16 vCPUs (Intel Xeon).", "Together these used 56 vCPU-minutes."]}}